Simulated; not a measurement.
{"formula": "Ca3BN3", "space_group": "P6_3/m", "property": "orbital make-up of the electronic states", "method": {"name": "r²SCAN, with Löwdin's projections of the states", "program": "our DFT code", "known_error": "In our tests on 61 crystals, our DFT code and VASP agreed within 0.05 eV on a centre and 1 point on a share nine times in ten, but another choice of orbitals often changes a share by 10 to 60% of itself, and typically moves a centre by 0.1 eV, or by 0.3 for an early metal's d and 0.7 for a metal's p."}, "notes": ["Our DFT code projects the states on free atoms' orbitals, made orthogonal by Löwdin's method, and our own script averages over energy, so counts and shares are approximate.", "A shell's centre is the mean energy of the middle 80% of its filled states, over all its element's atoms, and its marks are the means around their 10% and 90% points. Its count includes its share of the bonds, so a formally empty shell has one too.", "What a shell has below the lowest energy that is counted, as in the 2s bands of N, O and F, is left out, so its count can be short.", "Energies are from the valence-band top, and states are counted down to −12 eV. A shell may have gaps between its marks, so its centre is a mean and needn't be a level. Weight in a distant band can pull a mark far out, and the centre too.", "The shares of the highest filled and the lowest empty state are means over any states that are degenerate with them. Those within 0.3 eV can differ, since a flatter band nearby can outweigh that state.", "The empty d shell of Ca is projected on for the shares, and not for the counts.", "The d shell of Ca is wide enough to take in part of the neighbours' states, so its weight in the filled states can be too high.", "The remaining notes are on the crystal's structure and ground state.", "The gap in r²SCAN is typically 20 to 30% too narrow, by our tests."], "caution": "Some of these results are doubtful; see the notes after them.", "values": {"filled_shells": {"B 2p": {"electrons_per_atom": 1.3, "centre_eV": -3.44, "lower_mark_eV": -3.9, "upper_mark_eV": -3.1}, "N 2p": {"electrons_per_atom": 4.6, "centre_eV": -1.74, "lower_mark_eV": -4.3, "upper_mark_eV": -0.4}}, "shares_within_0.3_eV_of_the_valence_band_top_percent": {"N 2p": 84, "Ca 3d": 13, "the rest": 3}, "shares_within_0.3_eV_of_the_conduction_band_bottom_percent": {"Ca 3d": 35, "N 2p": 13, "the rest": 52}, "shares_of_the_highest_filled_state_percent": {"N 2p": 85, "Ca 3d": 12, "the rest": 3}, "shares_of_the_lowest_empty_state_percent": {"Ca 3d": 33, "N 2p": 7, "the rest": 60}}, "structure": {"cell": {"a": 6.781, "c": 4.948}, "sites": [["Ca", "6h", 0.3658, 0.0769, 0.25], ["B", "2c", "1/3", "2/3", 0.25], ["N", "6h", 0.1216, 0.6915, 0.25]], "relaxed_in": "r²SCAN", "starting_structure": "a calculated one from the Alexandria database"}, "ground_state": {"method": "r²SCAN", "program": "our DFT code", "energy_above_hull_meV_per_atom": 78, "magnetic_order": "none"}, "notes_on_the_results": {"notes": ["The rest of the states lies in shells that aren't named, such as most elements' outer s, or in no orbital, as between the atoms. At the conduction-band bottom it is so large that the named shells are a poor description. Most metals' empty p shells aren't projected on, so their neighbours' counts and shares take in part of that weight.", "The remaining notes are on the crystal's structure and ground state.", "The crystal lies 78 meV per atom above another structure of this formula, a measured one (COD 1511018) in space group P4/mmm."]}, "run_times": {"this_property": ["Our DFT code, r²SCAN single point with density of states, 2 runs (14 atoms, 5×5×5 k-mesh, 1,100-point k-mesh for the density of states): 10 to 13 s each on 16 vCPUs.", "Of these, the runs added for the analysis of the shells (methods run: r²SCAN) used 3.5 vCPU-minutes.", "Of these, the runs added for the analysis of the band edges (methods run: r²SCAN) used 2.7 vCPU-minutes.", "A calculation may also rest on runs that weren't added for it."]}}